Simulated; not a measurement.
{"formula": "NaBrO3", "space_group": "P2_13", "property": "the elastic constants, and the bulk, shear and Young's moduli", "method": {"name": "small strains, starting from the crystal as relaxed in MS2", "program": "VASP 6.6.1", "run_in": "MS2", "as_run": ["VASP strained the relaxed crystal, in MS2."], "in_general": "The cell is strained slightly along each independent direction, its atoms are relaxed, and the elastic constants are read from the stresses, in the ground state's own method and magnetic order. The moduli are Hill's means for a dense polycrystal at 0 K. They say how a perfect crystal gives at first, and nothing of when it yields or breaks. Our DFT code, VASP or ABINIT gives the forces and stresses, and our own scripts fit the constants to them. Outside our DFT code they also relax the atoms, and they correct VASP's stress for its cutoff."}, "notes": ["VASP strained the relaxed crystal, in MS2."], "structure": {"cell": {"a": 6.691}, "sites": [["Na", "4a", 0.0767, 0.0767, 0.0767], ["Br", "4a", 0.4048, 0.4048, 0.4048], ["O", "12b", 0.0069, 0.2147, 0.401]], "relaxed_in": "MS2", "starting_structure": "a measured one from the Crystallography Open Database"}, "values": {"bulk_modulus_in_GPa": 30, "shear_modulus_in_GPa": 18, "Young's_modulus_in_GPa": 44}, "notes_on_the_results": {"notes": ["Elastic constants in GPa (atoms relaxed under strains of about 1%): C₁₁ = 56.4, C₁₂ = 16.9, C₄₄ = 16.2.", "A polycrystal, by Hill's mean: bulk modulus 30.1 GPa, shear modulus 17.5 GPa, Young's modulus 44.0 GPa, Poisson's ratio 0.26."]}, "run_times": {"this_calculation": ["The learned potential PET-OMat, finite-difference Hessian to precondition DFT's relaxation, 3 runs (20 atoms): 12 to 14 s each on 4 vCPUs (AMD EPYC), summing to 40 s.", "VASP, MS2 relaxation in a fixed cell for the elastic constants, 3 runs (20 atoms, 54 k-points): from 6.1 min (7 steps) to 15 min (11 steps) on 16 vCPUs, summing to 35 min.", "Together these used 9.3 vCPU-hours."]}}